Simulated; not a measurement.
{"formula": "Pd2HfAl", "space_group": "Fm-3m", "property": "relaxed structure and ground state", "method": {"name": "rev-vdW-DF2", "program": "VASP 6.6.1", "in_general": "The crystal is relaxed with density functional theory in VASP, a plane-wave PAW code, using rev-vdW-DF2, a nonlocal van der Waals functional, with spin. DFT starts from a learned potential's guess (PET-MAD or PET-OMat) where that lies near the starting structure, and from the starting structure too where the guess goes far. A few collinear magnetic orders are tried wherever a moment survives, and the relaxation keeps the starting symmetry unless such an order lowers it. All this is at 0 K, for perfectly ordered crystals, without zero-point energy, spin–orbit coupling or a Hubbard U. VASP gives the energies, forces and stresses, and our own optimiser moves the atoms and the cell, with the stress corrected for the finite cutoff."}, "structure": {"cell": {"a": 6.39}, "sites": [["Pd", "8c", 0.25, 0.25, 0.25], ["Hf", "4a", 0, 0, 0], ["Al", "4b", 0.5, 0.5, 0.5]], "relaxed_in": "rev-vdW-DF2", "starting_structure": "a calculated one from the Materials Project", "before_relaxation": {"space_group": "Fm-3m", "cell": {"a": 6.379}, "sites": [["Pd", "8c", 0.25, 0.25, 0.25], ["Hf", "4a", 0, 0, 0], ["Al", "4b", 0.5, 0.5, 0.5]]}}, "values": {"volume_Å3_per_atom": 16.3, "density_g_per_cm3": 10.65, "formation_energy_eV_per_atom": -0.825, "band_gap_eV": 0.0, "magnetic_order": "none"}, "notes_on_the_results": {"notes": ["Relaxed Pd₂HfAl: space group Fm-3m, 4 atoms in the primitive cell, 16.30 Å³ per atom, 10.65 g/cm³", "Neighbours: Pd has 4 Al at 2.77 Å, 4 Hf at 2.77 Å and 6 Pd at 3.19 Å. Hf has 8 Pd at 2.77 Å and 6 Al at 3.19 Å. Al has 8 Pd at 2.77 Å and 6 Hf at 3.19 Å.", "Formation energy: −0.825 eV per atom, from fcc Pd (space group Fm-3m, ferromagnetic in rev-vdW-DF2, unlike the real metal), hcp Hf (space group P6_3/mmc) and fcc Al (space group Fm-3m).", "Magnetism: no moments. No lower state came from starting with parallel spins.", "Band gap (rev-vdW-DF2): none, so it is a metal. The density of states at the Fermi level, averaged over about 0.1 eV, is 0.59 per eV per atom."]}, "run_times": {"this_calculation": ["VASP, rev-vdW-DF2 single point, 3 runs (4 atoms, light settings): from 20 s (7×7×7 k-mesh) to 35 s (7×7×7 k-mesh, spin-polarised) on 16 vCPUs, summing to 77 s.", "The learned potential PET-OMat, finite-difference Hessian to precondition DFT's relaxation, 2 runs (4 atoms): 7 s each on 4 vCPUs (Intel Xeon).", "VASP, rev-vdW-DF2 relaxation, 2 runs (4 atoms, 3 steps): 51 s (7×7×7 k-mesh) and 97 s (12×12×12 k-mesh) on 16 vCPUs.", "VASP, rev-vdW-DF2 single point with band energies (4 atoms, 9×9×9 k-mesh, bands at 72 k-points): 42 s on 16 vCPUs (Intel Xeon).", "Together these used 72 vCPU-minutes."]}}